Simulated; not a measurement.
{"material": "amorphous SiO₂/largely crystalline HfO₂ with an oxide layer of 50% Gd and 50% Tm", "family": "dipole layers between amorphous silica and largely crystalline hafnia", "design": {"dopant": "Tm", "codopant": "Gd", "share": 50}, "added_cations_1e14_per_cm2": {"Gd": 3.63, "Tm": 3.63}, "method": "Learned potentials made this structure. NEP89 quenched the two films, and PET-MAD relaxed them, and then, with every mass set to 25 u, melted the middle of the stack at 5000 K, held it at 3200 K for 4.5 ps, cooled it to 1400 K in 9 ps and then to 100 K, and relaxed it. r²SCAN in VASP at 420 eV (PAW, Γ point, dipole correction) then relaxed it for up to 12 steps, towards 0.12 eV/Å. Atoms tagged 0 stayed where the potentials put them, and those tagged 2 moved as one body. A threshold shift is the vacuum step of a blank, which is the same stack with a layer of HfO₂, less this stack's. The learned potential is poor for open 4f shells, so it melted Y in place of Gd, and only the DFT relaxation tells the two apart. There Gd is trivalent, with its 4f electrons held in the core, so their levels are left out of the gap. The learned potential is poor for open 4f shells, so it melted Lu in place of Tm, and only the DFT relaxation tells the two apart. There Tm is trivalent, with its 4f electrons held in the core, so their levels are left out of the gap. Our DFT code has no PAW file of Eu, Gd or Yb with 4f in the core, so VASP calculated these cells. The undoped ones are our DFT code's.", "check_against_measurements": "This method missed its check: for six elements, differences between mean shifts were 0.32 V off, where 0.25 was allowed and predicting no change gives 0.44. That supports a large change's direction, and not its size. The other quantities are unchecked. Measured with Gd alone, in other stacks: about −0.35 V from a cap of unknown dose, though +0.11 V without the gate's silicon overlayer (Caraveo-Frescas et al., Applied Physics Letters, 2012). No measured shift was compared for Tm.", "limits": "There is no silicon channel, gate metal or fixed charge, and the layer was put at the interface by hand. The potentials have no explicit long-range electrostatics. PET-MAD's energies favour large dipoles more than r²SCAN's do, so it probably exaggerates differences between layers. The slab's free faces can set its gap. The melt's height is fixed by an assumed volume for each oxide, which the added thickness mostly repeats.", "note": "This is one small glass. Its step scatters from glass to glass by 0.6 to 1.2 V, depending on the layer, so only the mean of many is a prediction. A state's shares are of its weight inside VASP's PAW spheres, and another division would give other shares.", "caution": "Some of these results are doubtful; see the notes after them.", "zero_of_the_shifts": "The blank only adds HfO₂ to HfO₂, which should shift nothing, yet its vacuum step lies 0.26 ± 0.05 V from that of the stack with no layer, for an unknown cause. So the zero of these shifts is unsure by about that much, and those from the blank were mostly more negative than the measured ones.", "threshold_shift_of_all_cells_V": {"mean": -0.281, "standard_error": 0.082, "cells": 128, "mean_from_the_stack_with_no_layer": -0.016}, "r2SCAN": {"vacuum_step_hafnia_less_silica_eV": 0.367, "slab_gap_eV": 2.91, "highest_filled_state_shares": {"Si": 0.0, "O": 0.94, "Hf": 0.06, "Tm": 0.0, "Gd": 0.0}, "lowest_empty_state_shares": {"Si": 0.4, "O": 0.52, "Hf": 0.0, "Tm": 0.07, "Gd": 0.0}, "threshold_shift_V": -1.911, "largest_force_left_eV_per_angstrom": 0.192, "dopants": {"Gd": {"effective_coordination_number": 4.5, "oxygen_bond_angstrom": 2.25, "share_of_its_oxygens_on_Si": 0.39, "share_of_its_oxygens_on_Hf": 0.67}, "Tm": {"effective_coordination_number": 5.3, "oxygen_bond_angstrom": 2.201, "share_of_its_oxygens_on_Si": 0.58, "share_of_its_oxygens_on_Hf": 0.42}}, "Si_O_Si_bridges": 41, "oxygens_on_one_Si": 13, "O_O_bonds": 0}, "structure_from_the_learned_potentials": {"cell_angstrom": [10.5, 10.5, 29.0], "elements": "Si O Si Si Si O O O O Si O O Si O O O O O Si O O Si O O Si Si O Si O Si O O O O Si O O Si O Si O O O Si Si O Si Si Si O Si O O O Si O O O O O O O O Si O O O O O Si O O Hf O Hf O O O O O O Hf O O O Hf Hf O Hf O O Hf Hf Hf O O Hf O Hf O O Hf Hf Hf O Hf O O O Hf O O Hf Hf Hf O O O O O O Hf O O Hf O O O O O O O O O O Hf O O Hf Hf O O O O O Tm Tm Gd O Gd O O O O O Gd Gd O O Tm Tm O O O", "tags": "00001001110001000001110011011001110110111000011011000011100110111100100022121212221221212222211121112112212222112212212112211122222111111211111111111111111111111111", "positions_angstrom": [[8.664, 9.329, 6.209], [10.185, 8.838, 6.148], [7.684, 6.596, 6.062], [7.259, 2.282, 8.488], [7.916, 8.734, 11.539], [2.057, 10.131, 6.13], [5.978, 1.662, 7.694], [0.303, 5.647, 12.573], [3.862, 8.982, 12.668], [2.773, 2.35, 9.047], [9.453, 3.037, 5.215], [3.985, 9.291, 7.605], [4.941, 5.082, 6.235], [2.151, 1.779, 10.399], [10.035, 4.465, 7.464], [1.264, 8.725, 8.194], [8.048, 9.364, 7.729], [1.68, 3.224, 8.261], [7.469, 8.053, 8.528], [6.005, 7.316, 17.785], [3.348, 7.431, 9.298], [3.411, 9.095, 14.239], [6.226, 5.941, 5.719], [8.746, 0.332, 5.599], [5.242, 4.331, 9.184], [4.203, 4.73, 12.03], [8.416, 2.32, 7.373], [8.45, 1.325, 11.158], [4.132, 3.154, 9.257], [5.539, 1.998, 6.148], [4.389, 0.881, 5.878], [0.596, 4.935, 9.946], [7.64, 8.385, 15.079], [7.572, 1.44, 9.801], [3.386, 0.126, 6.919], [2.684, 5.137, 11.513], [1.042, 7.814, 10.702], [2.026, 5.938, 6.083], [8.383, 10.257, 11.557], [5.122, 9.532, 11.806], [6.754, 3.76, 8.969], [6.88, 1.986, 5.226], [7.811, 8.13, 5.461], [4.512, 8.522, 8.906], [0.859, 4.606, 8.378], [9.981, 1.585, 10.643], [0.894, 1.688, 11.396], [1.22, 8.806, 6.572], [1.122, 4.761, 11.511], [5.128, 5.003, 10.655], [9.922, 4.499, 5.835], [8.8, 5.603, 5.44], [1.813, 5.718, 7.684], [5.887, 7.891, 8.388], [8.641, 7.466, 14.236], [0.908, 3.227, 12.095], [6.396, 8.498, 12.034], [4.932, 5.23, 7.839], [3.539, 5.602, 5.617], [5.551, 0.478, 12.22], [1.207, 0.676, 12.568], [0.9, 5.006, 5.319], [4.712, 9.424, 10.215], [1.824, 7.853, 9.386], [8.033, 8.078, 10.048], [8.947, 8.066, 12.65], [4.967, 3.49, 5.924], [1.839, 7.519, 5.83], [7.976, 6.021, 14.006], [8.409, 1.913, 5.802], [7.998, 6.759, 7.676], [3.024, 1.074, 8.163], [6.207, 5.35, 22.259], [7.318, 3.6, 21.968], [5.46, 0.051, 19.471], [10.04, 0.098, 21.771], [3.543, 4.217, 18.936], [7.649, 1.851, 23.782], [4.153, 3.198, 12.6], [4.84, 1.847, 23.734], [10.039, 3.593, 21.767], [3.542, 0.097, 23.358], [0.728, 9.045, 20.042], [2.07, 0.096, 21.966], [7.32, 0.102, 21.969], [9.048, 10.49, 19.727], [0.955, 1.847, 22.248], [0.152, 7.22, 17.738], [0.957, 8.847, 22.25], [2.398, 8.848, 23.78], [2.398, 1.85, 23.774], [8.794, 3.597, 23.356], [0.957, 5.346, 22.249], [8.765, 3.698, 19.83], [10.168, 7.307, 14.716], [5.205, 9.948, 17.41], [6.208, 8.851, 22.257], [3.624, 0.661, 19.005], [10.256, 7.163, 19.6], [5.677, 4.824, 16.324], [4.791, 0.1, 21.775], [3.751, 4.303, 16.826], [10.231, 2.279, 16.718], [8.794, 0.1, 23.358], [7.651, 5.348, 23.785], [1.678, 0.122, 18.846], [10.092, 1.848, 23.727], [4.841, 5.349, 23.733], [2.069, 7.097, 21.967], [6.204, 1.85, 22.258], [1.754, 1.575, 17.298], [8.446, 1.439, 16.365], [3.543, 7.096, 23.359], [3.54, 3.597, 23.358], [5.398, 3.588, 19.481], [10.037, 7.096, 21.767], [4.841, 8.847, 23.73], [2.597, 9.066, 17.663], [2.398, 5.347, 23.779], [8.597, 8.403, 19.614], [5.937, 1.846, 20.214], [8.797, 7.098, 23.358], [7.651, 8.854, 23.784], [8.651, 5.825, 19.621], [1.563, 3.712, 19.137], [1.66, 4.469, 17.148], [4.79, 7.098, 21.774], [10.092, 5.345, 23.724], [4.79, 3.598, 21.775], [2.07, 3.599, 21.962], [10.093, 8.843, 23.726], [6.087, 5.37, 20.154], [5.944, 8.741, 20.171], [4.623, 8.429, 15.167], [1.315, 1.88, 20.07], [4.251, 8.119, 17.147], [0.875, 5.338, 20.087], [7.319, 7.101, 21.974], [6.974, 3.104, 16.394], [6.983, 7.098, 19.491], [10.199, 0.402, 18.191], [3.455, 6.35, 16.491], [10.145, 3.371, 18.478], [7.343, 0.063, 18.619], [0.363, 2.602, 14.822], [0.702, 7.737, 12.826], [5.906, 2.149, 13.39], [7.183, 10.188, 16.418], [3.168, 0.145, 14.715], [5.909, 6.296, 14.776], [7.253, 3.593, 18.508], [4.705, 5.727, 13.171], [5.062, 2.707, 17.6], [8.643, 1.821, 20.296], [3.457, 2.926, 15.439], [1.229, 6.541, 16.2], [9.054, 3.928, 13.945], [6.976, 3.636, 14.423], [8.026, 2.299, 12.37], [3.881, 1.086, 16.674], [2.206, 2.046, 13.954], [2.118, 8.113, 14.353], [8.94, 3.884, 16.108], [5.974, 1.353, 15.46]]}, "structure_after_r2SCAN": {"cell_angstrom": [10.5, 10.5, 29.0], "elements": "Si O Si Si Si O O O O Si O O Si O O O O O Si O O Si O O Si Si O Si O Si O O O O Si O O Si O Si O O O Si Si O Si Si Si O Si O O O Si O O O O O O O O Si O O O O O Si O O Hf O Hf O O O O O O Hf O O O Hf Hf O Hf O O Hf Hf Hf O O Hf O Hf O O Hf Hf Hf O Hf O O O Hf O O Hf Hf Hf O O O O O O Hf O O Hf O O O O O O O O O O Hf O O Hf Hf O O O O O Tm Tm Gd O Gd O O O O O Gd Gd O O Tm Tm O O O", "tags": "00001001110001000001110011011001110110111000011011000011100110111100100022121212221221212222211121112112212222112212212112211122222111111211111111111111111111111111", "positions_angstrom": [[8.664, 9.329, 6.209], [10.185, 8.838, 6.148], [7.684, 6.596, 6.062], [7.259, 2.282, 8.488], [7.915, 8.792, 11.516], [2.057, 10.131, 6.13], [5.978, 1.662, 7.694], [0.319, 5.747, 12.538], [3.848, 9.145, 12.619], [2.782, 2.353, 9.052], [9.453, 3.037, 5.215], [3.985, 9.291, 7.605], [4.941, 5.082, 6.235], [2.147, 1.78, 10.395], [10.035, 4.465, 7.464], [1.264, 8.725, 8.194], [8.048, 9.364, 7.729], [1.68, 3.224, 8.261], [7.469, 8.053, 8.528], [6.107, 7.649, 17.598], [3.349, 7.433, 9.288], [3.403, 9.346, 14.183], [6.226, 5.941, 5.719], [8.746, 0.332, 5.599], [5.245, 4.348, 9.192], [4.182, 4.871, 11.994], [8.416, 2.32, 7.373], [8.443, 1.365, 11.139], [4.135, 3.169, 9.258], [5.539, 1.998, 6.148], [4.389, 0.881, 5.878], [0.556, 4.984, 9.919], [7.631, 8.537, 14.958], [7.574, 1.414, 9.772], [3.386, 0.126, 6.919], [2.675, 5.235, 11.403], [1.045, 7.877, 10.7], [2.026, 5.938, 6.083], [8.432, 10.299, 11.544], [5.126, 9.639, 11.749], [6.752, 3.759, 8.965], [6.88, 1.986, 5.226], [7.811, 8.13, 5.461], [4.512, 8.522, 8.906], [0.859, 4.606, 8.378], [9.965, 1.672, 10.602], [0.87, 1.752, 11.374], [1.22, 8.806, 6.572], [1.118, 4.854, 11.475], [5.147, 5.07, 10.632], [9.922, 4.499, 5.835], [8.8, 5.603, 5.44], [1.813, 5.718, 7.684], [5.887, 7.891, 8.388], [8.622, 7.551, 14.18], [0.925, 3.309, 12.033], [6.387, 8.597, 12.012], [4.932, 5.23, 7.839], [3.539, 5.602, 5.617], [5.582, 0.605, 12.061], [1.138, 0.767, 12.577], [0.9, 5.006, 5.319], [4.7, 9.467, 10.173], [1.828, 7.86, 9.389], [8.028, 8.106, 10.039], [8.948, 8.094, 12.584], [4.967, 3.49, 5.924], [1.839, 7.519, 5.83], [7.913, 6.133, 13.984], [8.409, 1.913, 5.802], [7.998, 6.759, 7.676], [3.024, 1.074, 8.163], [6.173, 5.713, 22.079], [7.285, 3.963, 21.788], [5.379, 0.388, 19.365], [10.006, 0.461, 21.591], [3.536, 4.511, 18.813], [7.616, 2.214, 23.602], [4.118, 3.342, 12.549], [4.807, 2.211, 23.554], [10.005, 3.956, 21.586], [3.509, 0.46, 23.177], [0.729, 9.353, 19.901], [2.037, 0.46, 21.785], [7.287, 0.466, 21.789], [8.941, 10.872, 19.64], [0.922, 2.21, 22.068], [0.019, 7.616, 17.588], [0.923, 9.211, 22.07], [2.365, 9.212, 23.6], [2.364, 2.213, 23.594], [8.761, 3.961, 23.175], [0.923, 5.709, 22.069], [8.765, 4.054, 19.643], [10.153, 7.403, 14.652], [5.147, 10.207, 17.355], [6.174, 9.215, 22.077], [3.538, 0.948, 18.851], [10.21, 7.531, 19.457], [5.699, 5.035, 16.227], [4.757, 0.464, 21.594], [3.763, 4.564, 16.709], [10.155, 2.468, 16.649], [8.76, 0.463, 23.177], [7.618, 5.712, 23.604], [1.62, 0.406, 18.693], [10.059, 2.212, 23.547], [4.808, 5.712, 23.553], [2.035, 7.461, 21.786], [6.171, 2.214, 22.078], [1.672, 1.672, 17.034], [8.394, 1.625, 16.251], [3.51, 7.46, 23.178], [3.507, 3.961, 23.177], [5.394, 3.933, 19.344], [10.004, 7.46, 21.587], [4.807, 9.21, 23.55], [2.547, 9.261, 17.558], [2.364, 5.71, 23.599], [8.56, 8.769, 19.495], [5.87, 2.188, 20.063], [8.763, 7.461, 23.178], [7.617, 9.217, 23.604], [8.625, 6.17, 19.477], [1.555, 4.08, 19.04], [1.698, 4.79, 17.06], [4.756, 7.461, 21.594], [10.059, 5.709, 23.544], [4.756, 3.961, 21.595], [2.036, 3.962, 21.782], [10.059, 9.206, 23.546], [6.056, 5.73, 19.983], [5.904, 9.075, 20.005], [4.612, 8.729, 15.129], [1.316, 2.223, 19.892], [4.253, 8.394, 17.116], [0.846, 5.719, 19.923], [7.285, 7.464, 21.794], [6.939, 3.298, 16.306], [6.983, 7.444, 19.356], [10.117, 0.74, 18.128], [3.572, 6.617, 16.382], [10.171, 3.674, 18.337], [7.261, 0.432, 18.533], [0.271, 2.785, 14.746], [0.706, 7.872, 12.811], [5.841, 2.242, 13.348], [7.148, 10.339, 16.35], [3.197, 0.41, 14.584], [5.826, 6.596, 14.744], [7.236, 3.896, 18.381], [4.616, 5.924, 13.112], [5.025, 2.971, 17.498], [8.581, 2.204, 20.186], [3.425, 3.19, 15.34], [1.276, 6.89, 16.175], [9.019, 4.066, 13.867], [6.929, 3.728, 14.331], [7.993, 2.353, 12.319], [3.861, 1.339, 16.57], [2.124, 2.26, 13.932], [2.084, 8.409, 14.349], [8.868, 4.06, 16.046], [5.91, 1.504, 15.406]]}, "notes_on_the_results": {"known_limit": "Where our DFT code holds a lanthanide's 4f shell in the core, it uses pslibrary's PAW files with an added f projector. That projector was set by agreement with VASP, so a repeat in VASP isn't wholly independent. "}, "run_times": ["melt and quench of 2 cells with the learned potential PET-MAD, 64 runs (164 atoms): 3,252 to 5,712 s each on 4 vCPUs (AMD EPYC, Intel Xeon).", "r²SCAN relaxation in VASP, 128 runs (164 atoms): 1,380 to 11,804 s each on 16 vCPUs (AMD EPYC, Intel Xeon).", "HSE06 single point in VASP, 4 runs (164 atoms): 1,364 to 2,276 s each on 16 vCPUs (AMD EPYC)."]}